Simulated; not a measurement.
{"material": "amorphous Si₆₁Bi₂₆Ga₁₃ oxide", "family": "optical oxide films and glasses", "design": {"base": "Si", "second": "Ga", "second_percent": 13, "third": "Bi", "third_percent": 26, "fourth": null, "fourth_percent": 0}, "nominal_atomic_percent": {"Bi": 9.27, "Ga": 4.63, "O": 64.35, "Si": 21.75}, "method": "One cell of this glass, which learned potentials quenched from the melt and DFT then relaxed. One cell's values scatter about the glass's. Springs kept the hot anions from pairing. So fast a quench leaves more disorder than a real glass has, and the composition may really crystallise or unmix. VASP then calculated the cells in r²SCAN+rVV10 at one k-point, without spin. A cell counts as relaxed if no force is over 0.15 eV/Å. A learned potential proposes how the ions follow a strain or a field, and directions in which it slides are pinned. That can leave one cell's modulus a fifth too high. The moduli are Voigt's averages, an upper bound. Neighbours are counted within 1.32 times the cation's usual distance to its three nearest anions, and their means are over the cations. The mean bond length averages each kind of bond's median. The formation energy is from the elements' crystals and molecules, whose runs had their own cutoff and k-meshes, with no correction. The electrons' responses are plain r²SCAN's. The spectrum is of independent electrons on a finer mesh, with the empty bands raised by HSE06's shift. Tauc's line is fitted where α is 30,000 to 200,000 per cm, and no gap is given where it ends well below the cells' lowest transitions. The index is at 633 nm, from ε∞ in a finite field, with that spectrum's dispersion.", "check_against_measurements": {"summary": "Against measurements on dense films and bulk glasses of oxides and oxynitrides, this method's mean error, and its root-mean-square error in a change, were: density 1% low and 5% (45 cases); Young's modulus 18% low and 21% (29 cases); index 1% high and 3% (34 cases); dielectric constant κ 3% low and 37% (76 cases); Tauc gap 13% low and 23% (31 cases, and 1 with no value). Over amorphous materials of all sorts, they were 1% high and 2% for 50 bond lengths, and 1% high and 13% for 53 coordination numbers. No formation energy or thermal conductivity was compared.", "properties": {"density": {"bar": "met", "least_change_taken_as_resolved": "12%"}, "Young's modulus": {"bar": "missed, with an error in a change of 21% (23% among films), against a bar of 11% and 64% for predicting no change", "least_change_taken_as_resolved": "26%"}, "refractive index": {"bar": "missed, with an error in a change of 4.1% among films, against a bar of 3.5% and 19% for predicting no change", "least_change_taken_as_resolved": "7%"}, "dielectric constant κ": {"bar": "missed, with an error in a change of 37% (45% among films), against a bar of 15% and 90% for predicting no change", "least_change_taken_as_resolved": "57%"}, "Tauc gap": {"bar": "missed, with an error in a change of 23%, against a bar of 9% and 39% for predicting no change", "least_change_taken_as_resolved": "26%"}, "mean bond length": {"bar": "missed, with an error in a change of 2.7% among films, against a bar of 2% and 22% for predicting no change", "least_change_taken_as_resolved": "4%"}, "mean coordination number": {"bar": "missed, with an error in a change of 13% (15% among films), against a bar of 10% and 69% for predicting no change", "least_change_taken_as_resolved": "17%"}}}, "atoms_in_the_cell": {"Bi": 9, "Ga": 5, "O": 65, "Si": 22}, "density_g_per_cm3": 4.237, "youngs_modulus_gpa": 63.803, "mean_coordination": 4.278, "mean_bond_length_angstrom": 1.863, "formation_energy_ev_per_atom": -2.469, "bulk_modulus_gpa": 40.874, "shear_modulus_gpa": 25.73, "failures": [], "structure_from_the_learned_potential": {"cubic_cell_side_angstrom": 11.504, "positions_angstrom": {"Bi": [[3.971, 5.004, 2.833], [1.554, 6.046, 0.563], [1.015, 8.867, 4.551], [7.91, 6.163, 9.169], [4.174, 9.878, 5.847], [0.401, 5.443, 6.966], [6.516, 2.517, 3.129], [6.209, 7.323, 4.855], [4.616, 1.114, 8.217]], "Ga": [[5.07, 4.059, 6.04], [10.842, 8.405, 7.692], [4.18, 2.943, 0.096], [10.269, 8.025, 10.554], [9.308, 10.103, 5.983]], "O": [[4.402, 5.758, 6.084], [0.209, 7.682, 6.263], [11.092, 7.034, 0.427], [0.529, 10.058, 8.379], [6.612, 4.703, 8.348], [0.571, 2.688, 9.792], [7.696, 7.88, 3.485], [4.562, 3.381, 7.675], [6.758, 1.098, 1.625], [9.305, 5.146, 10.474], [6.461, 5.937, 10.657], [0.62, 7.542, 2.717], [9.716, 9.407, 4.333], [6.362, 1.063, 4.626], [5.239, 3.202, 10.171], [8.647, 1.59, 5.965], [8.452, 8.207, 10.686], [5.352, 8.229, 7.174], [9.26, 4.19, 6.304], [3.634, 1.243, 11.251], [7.796, 10.402, 2.69], [10.768, 7.188, 9.019], [1.857, 6.566, 10.14], [1.192, 1.679, 0.652], [1.955, 2.019, 5.021], [9.067, 3.963, 1.409], [1.652, 11.207, 10.478], [6.271, 8.063, 0.641], [3.839, 8.063, 9.346], [9.712, 2.539, 10.802], [6.784, 3.687, 5.636], [11.096, 2.47, 5.821], [5.682, 5.514, 3.779], [7.61, 10.713, 5.872], [7.083, 10.44, 0.176], [9.688, 8.686, 1.91], [2.064, 10.185, 6.271], [4.116, 5.418, 9.28], [7.675, 6.231, 5.87], [2.466, 3.882, 11.44], [3.146, 9.873, 3.722], [10.717, 0.414, 9.631], [4.63, 6.055, 1.086], [11.067, 10.832, 6.059], [2.385, 6.541, 7.644], [4.723, 3.294, 1.807], [5.166, 10.564, 2.104], [8.363, 4.563, 3.826], [3.77, 0.9, 3.416], [2.58, 11.04, 1.47], [9.939, 2.485, 8.17], [3.015, 7.895, 5.335], [11.105, 9.592, 10.827], [4.298, 3.113, 4.63], [9.247, 9.109, 7.475], [1.523, 3.602, 7.212], [7.308, 5.819, 1.638], [6.495, 1.098, 7.386], [6.253, 9.041, 9.621], [3.975, 0.824, 6.126], [1.208, 0.987, 7.37], [11.48, 4.182, 0.323], [1.773, 5.599, 5.361], [9.889, 6.154, 2.559], [4.385, 10.363, 8.141]], "Si": [[8.602, 5.215, 2.364], [1.112, 2.308, 6.376], [1.078, 3.04, 11.291], [10.694, 7.431, 1.996], [5.021, 8.918, 8.585], [0.847, 10.956, 6.992], [9.685, 2.626, 6.578], [3.686, 10.941, 2.664], [3.12, 6.649, 9.135], [3.525, 1.678, 4.815], [7.981, 4.724, 5.416], [7.216, 0.761, 5.972], [0.235, 10.69, 9.903], [9.786, 4.013, 11.47], [10.597, 2.004, 9.551], [6.688, 10.998, 1.664], [5.197, 4.253, 8.952], [8.664, 9.111, 3.144], [7.051, 8.961, 11.037], [6.161, 6.441, 0.65], [2.963, 6.451, 6.057], [2.292, 0.51, 0.226]]}}, "structure_relaxed_by_dft": {"cubic_cell_side_angstrom": 11.507, "positions_angstrom": {"Bi": [[3.961, 4.975, 2.869], [1.575, 6.057, 0.594], [1.035, 8.879, 4.558], [7.907, 6.178, 9.179], [4.188, 9.922, 5.841], [0.375, 5.46, 6.948], [6.538, 2.534, 3.129], [6.185, 7.327, 4.872], [4.605, 1.132, 8.232]], "Ga": [[5.083, 4.073, 6.045], [10.852, 8.431, 7.704], [4.194, 2.946, 0.097], [10.277, 7.984, 10.545], [9.304, 10.113, 5.994]], "O": [[4.394, 5.772, 6.086], [0.204, 7.704, 6.256], [11.098, 7.028, 0.434], [0.541, 10.066, 8.372], [6.583, 4.733, 8.315], [0.579, 2.682, 9.802], [7.696, 7.867, 3.488], [4.542, 3.376, 7.669], [6.772, 1.101, 1.621], [9.322, 5.162, 10.492], [6.444, 5.911, 10.67], [0.645, 7.537, 2.705], [9.713, 9.394, 4.351], [6.35, 1.065, 4.631], [5.247, 3.195, 10.157], [8.645, 1.593, 5.973], [8.45, 8.178, 10.685], [5.401, 8.243, 7.142], [9.263, 4.197, 6.324], [3.638, 1.244, 11.23], [7.797, 10.391, 2.693], [10.761, 7.154, 8.988], [1.853, 6.597, 10.155], [1.205, 1.679, 0.659], [1.955, 2.032, 5.027], [9.075, 3.976, 1.423], [1.647, 11.201, 10.483], [6.273, 8.053, 0.642], [3.848, 8.054, 9.289], [9.717, 2.542, 10.818], [6.794, 3.679, 5.635], [11.098, 2.47, 5.835], [5.696, 5.484, 3.807], [7.595, 10.715, 5.877], [7.085, 10.431, 0.173], [9.699, 8.689, 1.921], [2.063, 10.203, 6.257], [4.086, 5.405, 9.282], [7.67, 6.238, 5.893], [2.477, 3.888, 11.459], [3.161, 9.868, 3.715], [10.72, 0.409, 9.632], [4.619, 6.05, 1.112], [11.066, 10.853, 6.062], [2.361, 6.526, 7.639], [4.75, 3.28, 1.821], [5.177, 10.574, 2.102], [8.377, 4.577, 3.843], [3.755, 0.898, 3.412], [2.6, 11.033, 1.451], [9.94, 2.484, 8.183], [3.013, 7.912, 5.35], [11.1, 9.568, 10.798], [4.302, 3.124, 4.62], [9.251, 9.153, 7.52], [1.523, 3.622, 7.219], [7.297, 5.811, 1.653], [6.495, 1.11, 7.396], [6.259, 9.012, 9.618], [3.975, 0.83, 6.12], [1.222, 0.998, 7.376], [11.489, 4.178, 0.333], [1.767, 5.612, 5.324], [9.892, 6.169, 2.574], [4.407, 10.365, 8.127]], "Si": [[8.606, 5.228, 2.376], [1.114, 2.323, 6.387], [1.087, 3.045, 11.301], [10.706, 7.436, 2.0], [5.043, 8.913, 8.559], [0.85, 10.973, 6.99], [9.684, 2.627, 6.59], [3.695, 10.942, 2.655], [3.1, 6.647, 9.131], [3.524, 1.688, 4.807], [7.987, 4.732, 5.431], [7.21, 0.766, 5.978], [0.232, 10.686, 9.899], [9.797, 4.019, 11.486], [10.601, 2.002, 9.566], [6.702, 11.002, 1.663], [5.185, 4.26, 8.945], [8.665, 9.102, 3.154], [7.054, 8.951, 11.037], [6.149, 6.429, 0.661], [2.945, 6.456, 6.052], [2.297, 0.509, 0.216]]}}, "run_times": ["melt and quench on the learned potential PET-MAD-S 1.6 (with VASP's single points, to correct its pressure), 6 runs (101 atoms): 7,454 to 8,142 s each on 4 vCPUs (AMD EPYC).", "r²SCAN+rVV10 relaxation in VASP, 6 runs (101 atoms): 672 to 1,746 s each on 16 vCPUs (AMD EPYC, Intel Xeon).", "r²SCAN response to a field in VASP, 3 runs (101 atoms): 1,184 to 2,481 s each on 16 vCPUs (AMD EPYC).", "r²SCAN response to a field in VASP (again, by damped steps, as the Born charges had missed their sum rule), 3 runs (101 atoms): 991 to 2,416 s each on 16 vCPUs (AMD EPYC, Intel Xeon).", "r²SCAN+rVV10 force constants in VASP, 3 runs (101 atoms): 804 to 1,227 s each on 16 vCPUs (AMD EPYC, Intel Xeon).", "r²SCAN+rVV10 elastic constants in VASP, 5 runs (101 atoms): 1,625 to 3,058 s each on 16 vCPUs (AMD EPYC, Intel Xeon).", "HSE06 levels in VASP, 3 runs (101 atoms): 254 to 381 s each on 16 vCPUs (AMD EPYC).", "r²SCAN optical spectrum in VASP, 3 runs (101 atoms): 441 to 814 s each on 16 vCPUs (AMD EPYC)."]}